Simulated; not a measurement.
{"formula": "LiGa(CO3)2", "space_group": "R-3", "property": "band gap", "method": {"name": "HSE06, without phonons or spin–orbit coupling, but for the values that name the coupling", "program": "dft", "known_error": "In our tests on crystals other than halides to which it gave 4 to 6 eV, HSE06 missed 14 measured band gaps by 0.4 eV on average, nearly always too narrow, and 28 edges of absorption by as much, either way."}, "notes": ["HSE06's band edges were sought on its k-mesh, at points where the ground state's bands lie at or near their edges, and where its own levels pointed to a narrower gap. So a place that symmetry doesn't fix is usually taken from those bands, and is only rough.", "Coordinates of k are in the reciprocal axes of the conventional cell."], "values": {"band_gap_eV": 5.87, "gap_type": "indirect", "valence_top_at": "near k = (0.2, 0.4, 1)", "conduction_bottom_at": "zone-boundary point k = (0, 0, 1.5)", "least_direct_gap_eV": 6.68, "least_direct_gap_at": "near k = (0.03, 0, 1.02)", "band_gap_with_spin_orbit_eV": 5.87}, "structure": {"cell": {"a": 4.577, "c": 14.829}, "sites": [["Li", "3a", 0, 0, 0], ["Ga", "3b", 0, 0, 0.5], ["C", "6c", 0, 0, 0.2435], ["O", "18f", 0.0166, 0.2884, 0.2445]], "relaxed_in": "r²SCAN", "starting_structure": "a calculated one, made by putting other elements into a structure from the Materials Project or the Crystallography Open Database and relaxing it with the learned potential PET-OMat"}, "ground_state": {"method": "r²SCAN", "program": "dft", "energy_above_hull_meV_per_atom": 0, "band_gap_eV": 4.57, "magnetic_order": "none"}, "notes_on_the_results": {"notes": ["Spin–orbit coupling doesn't change the gap in r²SCAN on this structure, and so is taken not to change HSE06's."]}, "run_times": {"this_property": ["HSE06 single point with band energies (10 atoms, 4×4×4 k-mesh, bands at 3 k-points): 11 s on 16 vCPUs (Intel Xeon).", "r²SCAN+SOC single point with band energies (10 atoms, 100 k-points, with a search for the band edges over many further k-points): 8 s on 16 vCPUs (Intel Xeon).", "Together these used 5.1 vCPU-minutes.", "Of these, the runs added for a study of the band edges with spin–orbit coupling (methods run: r²SCAN+SOC) used 2.1 vCPU-minutes.", "A calculation may also rest on runs that weren't added for it."]}}